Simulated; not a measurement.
{"formula": "MnNiPtIn", "space_group": "F-43m", "property": "magnetic moments under pressure", "method": {"name": "r²SCAN, from cells of slightly less and more volume with the shape and atoms relaxed, at 0 K", "program": "dft", "known_error": "In our tests of r²SCAN on three strongly magnetic metals, the net moment's fall with pressure was within 12% of the measured one in two of them, but three times too small in YFe₂, and in 29 crystals whose d ln m/d ln V was 1 or more, another meta-GGA found no magnetic order in half, and typically differed by a factor of two in the rest."}, "notes": ["The values leave out spin–orbit coupling.", "The remaining notes are on the crystal's structure and ground state.", "r²SCAN can give a metal moments that are too large, or that the real one lacks, and can choose the wrong order."], "caution": "Some of these results are doubtful; see the notes after them.", "values": {"log_moment_slope_with_log_volume": 0.57, "hydrostatic_bulk_modulus_GPa": 152}, "structure": {"cell": {"a": 6.239}, "sites": [["Mn", "4a", 0, 0, 0], ["Ni", "4c", 0.25, 0.25, 0.25], ["Pt", "4d", 0.75, 0.75, 0.75], ["In", "4b", 0.5, 0.5, 0.5]], "relaxed_in": "r²SCAN", "starting_structure": "a calculated one from the Open Quantum Materials Database"}, "ground_state": {"method": "r²SCAN", "program": "dft", "energy_above_hull_meV_per_atom": 105, "magnetic_order": "ferromagnetic"}, "notes_on_the_results": {"notes": ["With 2% less and more volume (steps of 0.02 in ln V), and the shape and atoms relaxed, in the same magnetic order, the pressure changes by +3.20 and −2.88 GPa, which is a bulk modulus of 152 GPa.", "The integral of the spin density's size, which is 1.27 μB per atom, changes by −1.07% when squeezed and by +1.22% when stretched, so d ln m/d ln V is 0.57. The net moment changes by −0.052 and +0.062 μB per formula unit.", "In this method a strain lowers the structure's energy, so it is mechanically unstable, and these results are for it with its symmetry kept."]}, "run_times": {"this_property": ["r²SCAN relaxation in a fixed cell, 3 runs (4 atoms, 15×15×15 k-mesh, spin-polarised, 1 step): 5 to 16 s each on 16 vCPUs, summing to 36 s."]}}